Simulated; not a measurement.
{"material": "amorphous In₇₈Al₁₃Si₉ oxide", "nominal_atomic_percent": {"Al": 5.11, "In": 30.65, "O": 60.71, "Si": 3.54}, "how_its_cells_were_made": "The learned potential PET-MAD-S 1.6 cooled 6 melts of about 100 atoms (starting temperature 3100 to 3500 K) at 69 to 77 K/ps, with its pressure corrected to DFT's, to 45% of their starting temperature, and then to 300 K in a few ps. VASP, in r²SCAN+rVV10 without spin, then relaxed each glass's atoms and volume at 0 K. Springs kept the hot anions from pairing. So fast a quench leaves more disorder than a real glass has, and the composition may really crystallise or unmix.", "cell": "Number 4 of 6. One cell's values scatter about the glass's.", "atoms_in_the_cell": {"Al": 6, "In": 30, "O": 60, "Si": 3}, "structure": {"method": "A learned potential's quench, last relaxed in r²SCAN+rVV10 by our DFT code.", "cubic_cell_side_angstrom": 10.789, "positions_angstrom": {"Al": [[7.0, 1.93, 6.62], [1.49, 1.47, 8.57], [4.81, 3.25, 1.92], [0.81, 6.73, 5.98], [2.24, 2.47, 3.82], [6.42, 8.64, 10.12]], "In": [[9.97, 2.15, 6.5], [4.33, 3.48, 9.22], [1.71, 0.78, 1.29], [8.68, 5.14, 5.47], [8.56, 8.05, 7.47], [2.7, 4.08, 6.27], [7.23, 8.54, 3.72], [0.26, 8.11, 2.98], [0.74, 9.82, 6.75], [10.25, 5.28, 8.26], [3.76, 8.97, 1.81], [4.69, 0.52, 3.99], [8.85, 7.18, 0.39], [8.6, 0.04, 9.2], [5.52, 6.0, 5.82], [8.11, 3.29, 0.11], [3.37, 0.94, 6.68], [3.35, 6.69, 8.11], [7.52, 5.1, 2.62], [5.83, 0.78, 1.0], [0.56, 9.14, 9.95], [2.48, 5.41, 3.21], [3.64, 9.59, 9.47], [5.05, 6.11, 0.22], [7.74, 1.69, 3.78], [5.77, 9.6, 6.75], [9.02, 10.31, 1.42], [10.39, 3.85, 2.35], [1.75, 6.26, 0.14], [3.35, 8.18, 4.88]], "O": [[4.82, 7.81, 9.43], [8.93, 8.24, 2.51], [3.91, 10.11, 5.54], [9.87, 6.78, 6.4], [3.34, 3.49, 2.75], [2.25, 8.77, 3.21], [10.13, 2.83, 0.46], [9.83, 1.32, 4.48], [1.72, 0.77, 4.27], [5.67, 4.76, 1.77], [9.27, 6.91, 9.11], [4.66, 0.05, 8.1], [1.84, 8.12, 6.45], [7.43, 10.66, 2.72], [2.32, 9.8, 0.35], [10.75, 2.38, 8.71], [1.03, 1.13, 6.79], [8.66, 5.19, 0.87], [10.31, 0.05, 10.59], [3.44, 6.88, 1.43], [10.7, 9.64, 4.84], [3.74, 6.05, 4.7], [0.66, 4.65, 9.83], [8.25, 3.04, 2.3], [6.7, 7.29, 0.48], [4.32, 4.92, 7.26], [4.8, 2.53, 0.27], [6.26, 0.74, 5.54], [2.87, 2.57, 7.97], [3.78, 0.39, 2.11], [8.37, 1.13, 7.42], [1.99, 7.71, 9.36], [8.12, 9.25, 10.66], [6.1, 4.74, 9.6], [8.47, 3.97, 8.88], [5.18, 8.96, 3.48], [6.2, 2.98, 7.79], [7.03, 9.21, 8.47], [10.02, 9.48, 8.14], [4.66, 7.73, 6.63], [7.0, 6.23, 4.35], [7.42, 8.68, 5.79], [0.13, 7.75, 0.75], [7.58, 1.26, 10.69], [1.9, 10.51, 8.59], [5.26, 9.76, 0.2], [7.2, 5.48, 7.11], [0.06, 10.5, 2.46], [10.13, 4.14, 6.56], [1.76, 2.11, 10.33], [0.98, 6.64, 4.27], [5.77, 2.02, 2.82], [1.02, 2.32, 2.46], [7.78, 3.02, 5.44], [1.52, 3.86, 4.64], [9.39, 5.17, 3.58], [3.42, 5.27, 9.89], [1.05, 5.25, 1.77], [3.66, 2.25, 5.1], [1.56, 5.64, 7.19]], "Si": [[7.0, 4.35, 8.31], [0.42, 3.07, 10.12], [0.21, 0.24, 4.02]]}}, "density": {"method": "The volume that VASP's r²SCAN+rVV10 gave after the learned potential's quench.", "known_error": "It was 4% from the measured density (root mean square) in 45 oxide glasses and dense films.", "g_per_cm3": 6.15}, "thermal_conductivity": {"method": "Calculated by the harmonic theory of Allen and Feldman, in r²SCAN+rVV10 without spin, by our plane-wave PAW DFT code. That relaxed the cell's atoms again at its volume, to 0.003 eV/Å, and found its force constants by perturbation theory, at 500 eV and Γ. They were interpolated to 4×4×4 wavevectors, with the long-ranged forces of the Born charges. A mode's diffusivity sums its couplings to the others by the heat flux, and we gave that sum's delta function a Gaussian's standard deviation of 1.1 meV, which is four spacings of the lower half of the modes. The modes have Bose–Einstein statistics, and the structure is frozen at every temperature. Anharmonicity, the long free paths of sound waves, any electrons' heat and a film's interfaces are left out.", "known_error": "It usually reads low, and it failed its check on films. For about 55 bulk oxide glasses at room temperature, it gave a median 0.8 of the measured value, and 0.65 to 1.1 for eight in ten. About a quarter of those were measured as diffusivities, which we multiplied by our own heat capacities. For 19 oxide and nitride films the median was 0.8 too, but that range was 0.5 to 1.6, and it predicted the changes between one laboratory's films no better than assuming none. In–Zn and In–Ga–Zn oxides read 0.45 to 0.75, and no oxide of Hf or Zr could be checked. Other temperatures are nearly unchecked, and the cold values can be much lower still, as Si₃N₄'s was at 100 K.", "at_300_k_w_per_m_k": 0.743, "along_x_y_and_z_at_300_k_w_per_m_k": [0.735, 0.709, 0.784], "by_temperature_w_per_m_k": {"100 K": 0.413, "150 K": 0.546, "200 K": 0.637, "250 K": 0.699, "300 K": 0.743, "400 K": 0.795, "500 K": 0.823, "600 K": 0.84}}, "dielectric_response": {"method": "Perturbation theory in r²SCAN+rVV10 by our DFT code, on a shifted 2×2×2 mesh, with the ions' part from the harmonic modes at Γ. One soft mode can dominate that part in a cell.", "known_error": "These weren't themselves checked against measurements. In 356 oxide cells both constants were a median 2% above those of a method in VASP, whose static constant erred by about 25% against measured oxides. That one was 1.6 to 1.8 times too high for five of nine films with much La or Zr, and only 0.4 to 0.6 of the four highest measured constants, those of Nb₂O₅, SrTa₂O₆, LaLuO₃ and a bismuth borate.", "electronic_dielectric_constant": 4.06, "static_dielectric_constant": 15.1, "mean_born_charges_e": {"Al": 2.74, "In": 3.27, "O": -2.07, "Si": 3.22}}, "run_times": ["r²SCAN+rVV10 relaxation, perturbation theory with a field and Allen–Feldman sums in our DFT code (99 atoms): 546 s on 16 vCPUs (AMD EPYC)."]}